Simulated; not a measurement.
{"material": "SnP", "space_group": "I4mm (107)", "method": "Plane-wave PAW DFT in our DFT code, on a perfect, fully ordered crystal, which may really be disordered, or stable only at another pressure or temperature. The main method, r²SCAN, relaxed it at 0 K within its space group, and searched its primitive cell for a lower electronic or magnetic state. Its Fermi surface is in r²SCAN, PBEsol, LAK (the meta-GGA of Lebeda, Aschebrock and Kümmel), HSE06 and r²SCAN with spin–orbit coupling, all from that structure and any moments, with no further search. Spin–orbit coupling is left out unless it's named. The interpolated bands were cut into sheets at a row of energies, for a thermal mean at 295 K, and Chambers's formula was summed over the electrons' semiclassical orbits on them, without magnetic breakdown. Except in any section on phonons, the scattering isn't calculated. Every state is assumed to have either the same mean free path λ or the same relaxation time, whose size then cancels from the weak-field Hall coefficient.", "definitions": "The Hall tensor R is that of E = (R B) × J, and is negative for electrons. Its mean is a third of its trace. The Hall density is 1/|eR|, from that mean, and counts the carriers only for a single round pocket. ρλ is the resistivity times an equal path, and its mean is that of the mean conductivity. The Hall mobility is the size of the mean R over the mean resistivity, so in an anisotropic metal it mixes directions. It's left out where the anisotropy is extreme, or puts it above the mobility for every choice of axes. The ballistic conductance is per area of the named plane. x lies along a, y in the plane of a and b, and z at right angles to both.", "tests": "Our tests, as shares of a Hall tensor's largest component (or of 0.5e-10 m³/C, if that is more), for assumed scattering: in the main method, finer meshes and sheets moved about 4,000 metals' tensors at 0 K by a median 0.3%, about one in 100 by over 10%, and the worst by 56%. Our own sum over the triangles stands in for the orbits where the usual sheets failed, where ρλ differs over tenfold between directions, or where the tensors at 0 and 295 K lie very far apart. In PBEsol, VASP with BoltzTraP2 repeated 131 cells of up to 8 atoms within a median 2.5% for equal paths and 5% for equal times, though a tenth were over about 20% off, and the worst 73%. The finer settings moved the mean transverse magnetoresistance at 100 T nm by a median 0.3% of itself and up to 20%, where it's over 0.001%. HSE06's k-mesh is twice as coarse as the others', and neither it nor the phonons' meshes were tested.", "lab_check": "Our Hall coefficients missed their lab check, which was fixed beforehand for equal paths. In 15 nonmagnetic compounds at room temperature, two of them silicides and none an aluminide, the main method's differed from the measured ones by a median 59%, with one sign wrong, and 5 of 14 elements' signs were wrong too. For equal times the compounds' differed by 57%, with no sign wrong. With the phonons' own scattering they differed by 39%, with no sign wrong, in the 14 that gave a value. Most of the measurements are of films or were read off figures, and three doubtful ones were left out. Other studies of three of our worst misses, which we looked for only afterwards, differ from those used by up to tenfold and lie nearer to ours, so these figures may overstate our errors up to twofold.", "series": ["The P–Sn system: Hall coefficients"], "doubts": ["Some of these results are doubtful; see the notes after them."], "with_the_phonons'_scattering": {"method": "The linearised Boltzmann equation was solved at 295 K, at each functional's own 0 K lattice and without spin–orbit coupling, with harmonic phonons and their couplings from density-functional perturbation theory. It leaves out thermal expansion, anharmonicity, defects and all other scattering. The mean free path is ρλ over the resistivity, averaged over three axes.", "by_method": {"r²SCAN": {"Hall_coefficient_1e-10_m3_C": {"field along a": -2.22, "field along c": -2.4, "mean": -2.28}, "resistivity_uohm_cm": {"along a": 5.99, "along c": 47.1, "mean": 8.45}, "mean_free_path_nm": 15.0, "Hall_mobility_cm2_V_s": 27.0, "cell_lengths_A": [3.835, 3.835, 6.086]}, "PBEsol": {"Hall_coefficient_1e-10_m3_C": {"field along a": -3.18, "field along c": -2.13, "mean": -2.83}, "resistivity_uohm_cm": {"along a": 5.5, "along c": 28.0, "mean": 7.52}, "mean_free_path_nm": 15.8, "Hall_mobility_cm2_V_s": 38.0, "cell_lengths_A": [3.821, 3.821, 5.934]}, "RPBE": {"Hall_coefficient_1e-10_m3_C": {"field along a": -2.18, "field along c": -2.29, "mean": -2.22}, "resistivity_uohm_cm": {"along a": 7.56, "along c": 68.2, "mean": 10.7}, "mean_free_path_nm": 12.1, "Hall_mobility_cm2_V_s": 21.0, "cell_lengths_A": [3.891, 3.891, 6.205]}}, "the_resistivity's_lab_check": "This method missed its lab check. At room temperature the main method differed from the measured phonon-limited resistivities of 10 compounds by a factor of 1.6 on average (7 too low). Studies of one compound can differ by 70%. It differed from 16 less certain values, most of which include defects' resistance, by a factor of 1.9 on average (15 too low)."}, "Hall_coefficient_at_295_K_for_assumed_scattering_1e-10_m3_C": {"r²SCAN": {"equal_mean_free_paths": {"field along a": -2.99, "field along c": -2.79, "mean": -2.92}, "equal_relaxation_times": {"field along a": -3.31, "field along c": -2.23, "mean": -2.95}}, "PBEsol": {"equal_mean_free_paths": {"field along a": -3.12, "field along c": -2.72, "mean": -2.99}, "equal_relaxation_times": {"field along a": -3.38, "field along c": -2.13, "mean": -2.96}}, "LAK": {"equal_mean_free_paths": {"field along a": -2.85, "field along c": -2.85, "mean": -2.85}, "equal_relaxation_times": {"field along a": -3.21, "field along c": -2.33, "mean": -2.91}}, "HSE06": {"equal_mean_free_paths": {"field along a": -2.97, "field along c": -2.79, "mean": -2.91}, "equal_relaxation_times": {"field along a": -3.24, "field along c": -2.21, "mean": -2.9}}, "r²SCAN with spin–orbit coupling": {"equal_mean_free_paths": {"field along a": -2.99, "field along c": -2.79, "mean": -2.92}, "equal_relaxation_times": {"field along a": -3.3, "field along c": -2.22, "mean": -2.94}}}, "its_mean_for_equal_paths": {"sign": "All 5 methods with a value have it negative, though they share that assumption.", "range_across_methods_1e-10_m3_C": 0.14, "as_percent_of_their_mean_size": 4.8}, "from_that_mean": {"r²SCAN": {"sign": "as of electrons", "Hall_density_1e22_per_cm3": 2.14, "Hall_density_per_atom": 0.478, "Hall_mobility_for_each_nm_of_path_cm2_V_s": 2.31}, "PBEsol": {"sign": "as of electrons", "Hall_density_1e22_per_cm3": 2.09, "Hall_density_per_atom": 0.468, "Hall_mobility_for_each_nm_of_path_cm2_V_s": 2.39}, "LAK": {"sign": "as of electrons", "Hall_density_1e22_per_cm3": 2.19, "Hall_density_per_atom": 0.49, "Hall_mobility_for_each_nm_of_path_cm2_V_s": 2.23}, "HSE06": {"sign": "as of electrons", "Hall_density_1e22_per_cm3": 2.15, "Hall_density_per_atom": 0.48, "Hall_mobility_for_each_nm_of_path_cm2_V_s": 2.3}, "r²SCAN with spin–orbit coupling": {"sign": "as of electrons", "Hall_density_1e22_per_cm3": 2.14, "Hall_density_per_atom": 0.478, "Hall_mobility_for_each_nm_of_path_cm2_V_s": 2.31}}, "by_band_in_r²SCAN_for_equal_paths": {"about": "The bands near the Fermi level, upwards in energy, but for those with next to no part. Two that a screw axis sticks together on a face of the zone count as one.", "bands": [{"percent_of_the_conductivity": 100.0, "part_of_the_mean_Hall_coefficient_1e-10_m3_C": -2.92}]}, "magnetoresistance": {"about": "The rise of the resistivity in a field, in % and to no finer than 0.001, for equal paths. It depends only on the field times the path. A mean is over fields and currents along x, y and z. These values have no lab check.", "transverse_mean": {"r²SCAN": {"100 T nm": 0.33, "1000 T nm": 13.0}, "PBEsol": {"100 T nm": 0.39, "1000 T nm": 14.0}, "LAK": {"100 T nm": 0.26, "1000 T nm": 12.0}, "HSE06": {"100 T nm": 0.32, "1000 T nm": 13.0}, "r²SCAN with spin–orbit coupling": {"100 T nm": 0.33, "1000 T nm": 13.0}}, "longitudinal_mean": {"r²SCAN": {"100 T nm": 0.068, "1000 T nm": 2.8}, "PBEsol": {"100 T nm": 0.083, "1000 T nm": 3.2}, "LAK": {"100 T nm": 0.055, "1000 T nm": 2.4}, "HSE06": {"100 T nm": 0.068, "1000 T nm": 2.8}, "r²SCAN with spin–orbit coupling": {"100 T nm": 0.068, "1000 T nm": 2.8}}, "in_r²SCAN_at_100_T_nm": {"field along x": {"current along x": 0.012, "current along y": 0.036, "current along z": 0.78}, "field along y": {"current along x": 0.036, "current along y": 0.013, "current along z": 0.78}, "field along z": {"current along x": 0.16, "current along y": 0.16, "current along z": 0.18}}}, "Fermi_surface": {"r²SCAN": {"rho_lambda_1e-16_ohm_m2": {"along a": 8.98, "along c": 70.5, "mean": 12.7}, "mean_speed_1e5_m_s": 14.1, "ballistic_conductance_1e15_S_m2": {"(001)": 0.219, "(100)": 0.775, "(110)": 0.672, "(101)": 0.66, "(111)": 0.627}}, "PBEsol": {"rho_lambda_1e-16_ohm_m2": {"along a": 8.94, "along c": 62.9, "mean": 12.5}, "mean_speed_1e5_m_s": 13.5, "ballistic_conductance_1e15_S_m2": {"(001)": 0.235, "(100)": 0.782, "(110)": 0.675, "(101)": 0.666, "(111)": 0.632}}, "LAK": {"rho_lambda_1e-16_ohm_m2": {"along a": 9.0, "along c": 80.6, "mean": 12.8}, "mean_speed_1e5_m_s": 14.3, "ballistic_conductance_1e15_S_m2": {"(001)": 0.201, "(100)": 0.768, "(110)": 0.67, "(101)": 0.654, "(111)": 0.623}}, "HSE06": {"rho_lambda_1e-16_ohm_m2": {"along a": 8.96, "along c": 72.9, "mean": 12.7}, "mean_speed_1e5_m_s": 15.3, "ballistic_conductance_1e15_S_m2": {"(001)": 0.215, "(100)": 0.775, "(110)": 0.673, "(101)": 0.66, "(111)": 0.628}}, "r²SCAN with spin–orbit coupling": {"rho_lambda_1e-16_ohm_m2": {"along a": 8.98, "along c": 70.5, "mean": 12.7}, "mean_speed_1e5_m_s": 14.1, "ballistic_conductance_1e15_S_m2": {"(001)": 0.219, "(100)": 0.775, "(110)": 0.671, "(101)": 0.66, "(111)": 0.626}}}, "at_0_K": {"Hall_coefficient_1e-10_m3_C": {"r²SCAN": {"equal_mean_free_paths": {"field along a": -2.97, "field along c": -2.79, "mean": -2.91}, "equal_relaxation_times": {"field along a": -3.31, "field along c": -2.23, "mean": -2.95}}}, "largest_change_of_a_component_with_finer_meshes_and_sheets_in_r²SCAN": {"equal_mean_free_paths": {"1e-10_m3_C": 0.007, "percent_of_the_largest_component": 0.2}, "equal_relaxation_times": {"1e-10_m3_C": 0.006, "percent_of_the_largest_component": 0.2}}}, "copper_calculated_likewise": {"Hall_coefficient_at_295_K_1e-10_m3_C": {"with_the_phonons'_scattering": {"r²SCAN": -0.399, "PBEsol": -0.389, "RPBE": -0.477}, "equal_mean_free_paths": {"r²SCAN": -0.357, "PBEsol": -0.358, "LAK": -0.35, "HSE06": -0.375}, "equal_relaxation_times": {"r²SCAN": -0.452, "PBEsol": -0.453, "LAK": -0.444, "HSE06": -0.472}}, "transverse_magnetoresistance_at_100_T_nm_percent": {"r²SCAN": 0.027, "PBEsol": 0.027, "LAK": 0.027, "HSE06": 0.028}}, "structure_in_r²SCAN": {"conventional_cell": {"lengths_A": [3.8349, 3.8349, 6.0861], "angles_deg": [90.0, 90.0, 90.0]}, "primitive_vectors_A": [[-1.9175, 1.9175, 3.043], [1.9175, -1.9175, 3.043], [1.9175, 1.9175, -3.043]], "fractional_sites": [["Sn", 0.9998, 0.9998, 0.0], ["P", 0.4284, 0.4284, 0.0]]}, "notes_on_the_results": {"doubts": ["In r²SCAN its ρλ differs 7.9-fold between directions, so a polycrystal's Hall coefficient can lie far from this mean."]}, "run_times": ["r²SCAN relaxation of the crystal, with a search for lower electronic states, in our DFT code (2 atoms): 264 s on 32 vCPUs (AMD EPYC 9755).", "r²SCAN Fermi sheets at 295 K, with their orbits in a magnetic field, in our DFT code (2 atoms): 28 s on 16 vCPUs (Intel Xeon).", "r²SCAN Fermi sheets at 0 K, with their orbits in a magnetic field, in our DFT code, 2 runs (2 atoms): 19 to 40 s each on 16 vCPUs (AMD EPYC 9755, Intel Xeon).", "PBEsol Fermi sheets at 295 K, with their orbits in a magnetic field, in our DFT code (2 atoms): 56 s on 16 vCPUs (Intel Xeon).", "LAK Fermi sheets at 295 K, with their orbits in a magnetic field, in our DFT code (2 atoms): 15 s on 16 vCPUs (AMD EPYC 9R45).", "HSE06 Fermi sheets at 295 K, with their orbits in a magnetic field, in our DFT code (2 atoms): 23 s on 16 vCPUs (AMD EPYC).", "r²SCAN with spin–orbit coupling Fermi sheets at 295 K, with their orbits in a magnetic field, in our DFT code (2 atoms): 41 s on 16 vCPUs (AMD EPYC).", "r²SCAN phonons and their Hall coefficient, in our DFT code (2 atoms): 327 s on 32 vCPUs (AMD EPYC).", "PBEsol relaxation of the crystal, with a search for lower electronic states, in our DFT code (2 atoms): 148 s on 32 vCPUs (Intel Xeon).", "PBEsol phonons and their Hall coefficient, in our DFT code (2 atoms): 635 s on 32 vCPUs (AMD EPYC).", "RPBE relaxation of the crystal, with a search for lower electronic states, in our DFT code (2 atoms): 66 s on 32 vCPUs (AMD EPYC).", "RPBE phonons and their Hall coefficient, in our DFT code (2 atoms): 333 s on 32 vCPUs (Intel Xeon)."]}